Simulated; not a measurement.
{"formula": "BaMgF4", "space_group": "Cmc2_1", "property": "the elastic constants, and the bulk, shear and Young's moduli", "method": {"name": "small strains, starting from the crystal as relaxed in MS2", "program": "VASP 6.6.1", "run_in": "MS2", "as_run": ["VASP strained the relaxed crystal, in MS2."], "in_general": "The cell is strained slightly along each independent direction, its atoms are relaxed, and the elastic constants are read from the stresses, in the ground state's own method and magnetic order. The moduli are Hill's means for a dense polycrystal at 0 K. They say how a perfect crystal gives at first, and nothing of when it yields or breaks. Our DFT code, VASP or ABINIT gives the forces and stresses, and our own scripts fit the constants to them. Outside our DFT code they also relax the atoms, and they correct VASP's stress for its cutoff."}, "notes": ["VASP strained the relaxed crystal, in MS2."], "caution": "Some of these results are doubtful; see the notes after them.", "structure": {"cell": {"a": 4.109, "b": 14.539, "c": 5.826}, "sites": [["Ba", "4a", 0, 0.149, 0], ["Mg", "4a", 0, 0.4152, 0.0396], ["F", "4a", 0, 0.0784, 0.5505], ["F", "4a", 0, 0.3039, 0.2322], ["F", "4a", 0, 0.3355, 0.7731], ["F", "4a", 0, 0.4737, 0.353]], "relaxed_in": "MS2", "starting_structure": "a measured one from the Crystallography Open Database"}, "values": {"bulk_modulus_in_GPa": null, "shear_modulus_in_GPa": null, "Young's_modulus_in_GPa": null}, "notes_on_the_results": {"notes": ["Stiffness: no reliable result. Two cells with opposite strains lie on average 0.11 meV per atom lower than they would if their stress were linear in the strain, so the stresses give no reliable elastic constants. That happens where the atoms are about to shift off their places, and any strain of that kind tips them.", "A linear fit to the stresses all the same gives, in GPa, C₁₁ = 141, C₁₂ = 35.4, C₁₃ = 66.5, C₂₂ = 79.1, C₂₃ = 29.1, C₃₃ = 98.4, C₄₄ = 24.0, C₅₅ = 54.2, C₆₆ = 31.5 (atoms relaxed under strains of about 1%, x along a and y in the plane of a and b). Hill's mean of those gives a bulk modulus of 60.9 GPa and a shear modulus of 32.7 GPa. These numbers may be far off, and don't count as results."]}, "run_times": {"this_calculation": ["The learned potential PET-OMat, finite-difference Hessian to precondition DFT's relaxation, 7 runs (12 atoms): 12 to 18 s each on 4 vCPUs (AMD EPYC), summing to 1.9 min.", "VASP, MS2 relaxation in a fixed cell for the elastic constants, 7 runs (12 atoms, 135 k-points): from 2.2 min (2 steps) to 4.6 min (3 steps) on 16 vCPUs, summing to 26 min.", "Together these used 7.1 vCPU-hours."]}}